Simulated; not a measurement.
{"formula": "Sr2CeThN4", "space_group": "P2/m", "property": "band gap", "method": {"name": "HSE06, without phonons or spin–orbit coupling, but for the values that name the coupling", "program": "dft", "known_error": "In our three tests on gaps that end in an empty f level, HSE06 without spin–orbit coupling lay 0 to 1.1 eV above the measured optical gap."}, "notes": ["The change that spin–orbit coupling makes to the gap is from HSE06 made self-consistent with it.", "Coordinates of k are in the reciprocal axes of the conventional cell."], "values": {"band_gap_eV": 1.81, "gap_type": "direct", "valence_top_at": "zone-boundary point k = (0.5, 0.5, −0.5)", "conduction_bottom_at": "zone-boundary point k = (0.5, 0.5, −0.5)", "least_direct_gap_eV": 1.81, "band_gap_with_spin_orbit_eV": 1.52, "least_direct_gap_with_spin_orbit_eV": 1.52}, "structure": {"cell": {"a": 6.376, "b": 3.685, "c": 6.4, "beta": 109.38}, "sites": [["Sr", "1a", 0, 0, 0], ["Sr", "1e", 0.5, 0.5, 0], ["Ce", "1f", 0, 0.5, 0.5], ["Th", "1g", 0.5, 0, 0.5], ["N", "2m", 0.233, 0, 0.7082], ["N", "2n", 0.2599, 0.5, 0.2902]], "relaxed_in": "r²SCAN", "starting_structure": "a calculated one from the Alexandria database"}, "ground_state": {"method": "r²SCAN", "program": "dft", "energy_above_hull_meV_per_atom": 5, "band_gap_eV": 1.22, "band_gap_with_spin_orbit_eV": 0.91, "magnetic_order": "none"}, "run_times": {"this_property": ["HSE06 single point with band energies, 2 runs (8 atoms): 38 s (45 k-points, bands at 2 k-points) and 2.8 min (120 k-points, bands at 6 k-points) on 16 vCPUs (Intel Xeon).", "HSE06+SOC single point with band energies (8 atoms, 45 k-points, bands at 2 k-points): 3.1 min on 16 vCPUs (Intel Xeon).", "Together these used 1.7 vCPU-hours."]}}